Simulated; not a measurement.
{"formula": "NiGeS", "space_group": "Pca2_1", "property": "effective masses", "method": {"name": "r²SCAN without spin–orbit coupling or phonons, as the bare bands' conductivity masses, averaged over each edge's carriers at 300 K", "program": "The DFT code and BoltzTraP2 26.3.1", "known_error": "We have no test on the edges of a gap that may lie between d levels, whose masses depend strongly on the functional."}, "notes": ["A carrier's mass is the harmonic mean over directions.", "The distance to the next band is the least at one k-point, among the states within 0.1 eV of the edge.", "Coordinates of k are in the reciprocal axes of the conventional cell."], "caution": "Some of these results are doubtful; see the notes after them.", "values": {"electron_mass_mₑ": 0.91, "electron_masses_by_direction_mₑ": {"along c": 0.84, "along a": 0.95, "along b": 0.96}, "electron_density_of_states_mass_mₑ": 1.4, "effective_density_of_conduction_states_at_300_K_per_cm3": 4.1e+19, "conduction_bottom_at": "near k = (0, 0.06, 0)", "distance_to_the_next_conduction_band_eV": 0.0, "hole_mass_mₑ": 0.54, "hole_masses_by_direction_mₑ": {"along b": 0.31, "along c": 0.78, "along a": 0.99}, "hole_density_of_states_mass_mₑ": 2.0, "effective_density_of_valence_states_at_300_K_per_cm3": 6.9e+19, "valence_top_at": "near k = (0, 0.25, 0)", "distance_to_the_next_valence_band_eV": 0.35}, "structure": {"cell": {"a": 5.618, "b": 5.65, "c": 5.594}, "sites": [["Ni", "4a", 0.0058, 0.2372, 0], ["Ge", "4a", 0.1181, 0.628, 0.1143], ["S", "4a", 0.12, 0.1309, 0.3779]], "relaxed_in": "r²SCAN", "starting_structure": "a calculated one, made by putting other elements into a structure from the Materials Project or the Crystallography Open Database and relaxing it with the learned potential PET-OMat"}, "ground_state": {"method": "r²SCAN", "program": "dft", "energy_above_hull_meV_per_atom": 11, "magnetic_order": "none"}, "notes_on_the_results": {"notes": ["HSE06 puts the valence top near k = (0.28, 0.3, 0.01), so the holes' masses may differ from these.", "The gap of these bands, 0.19 eV, is well under HSE06's with spin–orbit coupling, 0.37, but HSE06 can overstate the gaps of such compounds, so either may be the nearer.", "The remaining notes are on the crystal's structure and ground state.", "The crystal lies 11 meV per atom above another structure of this formula, one from our own calculations in space group Pmn2_1.", "In r²SCAN, a gap as narrow as this crystal's is often half the real one, or less."]}, "run_times": {"this_property": ["r²SCAN single point with band energies, 2 runs (12 atoms, 128 k-points): 16 s (bands at 2 k-points) and 23 s (bands at 66 k-points) on 4 vCPUs (AMD EPYC).", "r²SCAN single point with band energies, 5 runs (12 atoms, 128 k-points): from 16 s (bands at 256 k-points) to 25 s (bands at 277 k-points) on 16 vCPUs (AMD EPYC), summing to 1.8 min.", "BoltzTraP2, band interpolation and Boltzmann transport (12 atoms, 5 bands, 822 irreducible k-points): 27 s on 4 vCPUs (AMD EPYC).", "Together these used 32 vCPU-minutes."]}}